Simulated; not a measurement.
{"formula": "Tl2Hg3S4", "space_group": "C2/c", "property": "relaxed structure and ground state", "method": {"name": "r²SCAN0", "program": "dft", "in_general": "The crystal is relaxed with density functional theory in a plane-wave PAW code, using r²SCAN0, a hybrid of r²SCAN with a quarter of exact exchange, with spin. DFT starts from a learned potential's guess (PET-MAD or PET-OMat) where that lies near the starting structure, and from the starting structure too where the guess goes far. A few collinear magnetic orders are tried wherever a moment survives, and the relaxation keeps the starting symmetry unless such an order lowers it. All this is at 0 K, for perfectly ordered crystals, without zero-point energy, spin–orbit coupling, a Hubbard U or long-range dispersion forces. Here r²SCAN relaxes each crystal first and searches its magnetic orders. r²SCAN0 then relaxes it again on a coarser k-mesh, and its energy is corrected to the usual mesh by the change that r²SCAN shows between the two. In HSE06, where we tested it, that leaves an error of about 2 meV per atom in an insulator, and up to 20 in a metal. Where both functionals give a crystal no moments and a gap of over 0.15 eV, and r²SCAN shows that the coarser mesh displaces its structure, that is corrected in the same way.", "caveats": ["Here k is in the reciprocal axes of the conventional cell. r²SCAN0 is meant for wide gaps. In our tests, those that it put under 5 eV were 0.8 eV too wide on average.", "Spin–orbit coupling, which is left out, may narrow this gap. In our tests on 202 insulators with thallium, pooled over methods from PBE and r²SCAN to hybrids and G₀W₀, it took 0.15 eV off the gap in the median, and up to 1.0."]}, "values": {"volume_Å3_per_atom": 26.93, "density_g_per_cm3": 7.8, "formation_energy_eV_per_atom": -0.364, "band_gap_eV": 3.36, "least_direct_gap_eV": 3.51, "magnetic_order": "none"}, "structure": {"cell": {"a": 11.789, "b": 6.706, "c": 13.378, "beta": 113.56}, "sites": [["Tl", "8f", 0.1841, 0.0713, 0.0573], ["Hg", "4e", 0, 0.1153, 0.25], ["Hg", "8f", 0.058, 0.3947, 0.6526], ["S", "8f", 0.0794, 0.3402, 0.42], ["S", "8f", 0.1739, 0.1209, 0.749]], "relaxed_in": "r²SCAN0", "starting_structure": "a measured one from the Crystallography Open Database", "before_relaxation": {"space_group": "C2/c", "cell": {"a": 11.493, "b": 6.695, "c": 12.937, "beta": 114.98}, "sites": [["Tl", "8f", 0.174, 0.0785, 0.0494], ["Hg", "4e", 0, 0.1252, 0.25], ["Hg", "8f", 0.0616, 0.3869, 0.6522], ["S", "8f", 0.0871, 0.3527, 0.4256], ["S", "8f", 0.1787, 0.1093, 0.7566]]}}, "measured": ["Measured at an unlisted temperature: a = 11.493 Å, b = 6.695 Å, c = 12.937 Å and β = 114.98° (Johnsen et al., Chemistry of Materials, 2011; COD 4000817). The relaxed volume is 7.4% larger. In the measured cell, the relaxed fractional coordinates put every atom within 0.13 Å of its measured place."], "notes_on_the_results": {"notes": ["Relaxed Tl₂Hg₃S₄: space group C2/c, 18 atoms in the primitive cell, 26.93 Å³ per atom, 7.80 g/cm³", "Neighbours: Tl has 4 S at 2.91 to 3.27 Å and 1 Tl at 3.52 Å [TlS₄, all to one side, with angles of 76 to 162°; 1 more S at 3.71 Å]. Hg1 has 4 S (2 at 2.57 and 2 at 2.59 Å) [HgS₄ tetrahedron, angles 105 to 111°]. Hg2 has 4 S (2 at 2.34, 1 at 3.24 and 1 at 3.27 Å, the nearest two 168° apart) [HgS₄, with angles of 83 to 168°; 2 more S at 3.91 to 3.93 Å]. S1 has 3 Hg (1 at 2.34, 1 at 2.57 and 1 at 3.24 Å, the nearest two 98° apart) and 2 Tl at 3.10 and 3.27 Å. S2 has 2 Hg at 2.34 and 2.59 Å (101° apart) and 2 Tl at 2.91 and 3.21 Å. The shortest Hg–Hg distance is 3.39 Å and Tl–Hg 3.78 Å.", "Formation energy: −0.364 eV per atom, from hcp Tl (space group P6_3/mmc), bcc Hg (space group Im-3m; r²SCAN0 puts this form 18 meV per atom lower than α-Hg) and orthorhombic S₈ (space group Fddd).", "Magnetism: no moments.", "r²SCAN had relaxed the crystal to 26.89 Å³ per atom.", "Band gap (r²SCAN0): 3.36 eV, indirect, from a point near k = (1, 0.17, −0.5) to Γ. The least direct gap is 3.51 eV, at the zone-boundary point k = (0.5, 0.5, 0). Spin–orbit coupling, which is left out, may narrow this gap. In our tests on 202 insulators with thallium, pooled over methods from PBE and r²SCAN to hybrids and G₀W₀, it took 0.15 eV off the gap in the median, and up to 1.0. On this structure r²SCAN's gap is 1.96 eV, from the zone-boundary point k = (0.5, 0.5, 0) to Γ, and its least direct gap is 2.20 eV. Here k is in the reciprocal axes of the conventional cell. r²SCAN0 is meant for wide gaps. In our tests, those that it put under 5 eV were 0.8 eV too wide on average."]}, "run_times": {"this_calculation": ["r²SCAN single point, 2 runs (18 atoms): 5 s (15 k-points) and 15 s (24 k-points, spin-polarised) on 4 vCPUs (AMD EPYC).", "r²SCAN single point (18 atoms, 100 k-points): 13 s on 16 vCPUs (AMD EPYC).", "r²SCAN relaxation, 2 runs (18 atoms): 9 s (24 k-points, 7 steps) and 10 s (100 k-points, 2 steps) on 16 vCPUs (AMD EPYC).", "r²SCAN0 relaxation (18 atoms, 15 k-points, 7 steps): 76 s on 16 vCPUs (AMD EPYC).", "r²SCAN single point with band energies, 2 runs (18 atoms, 24 k-points): 7 s (bands at 20 k-points) and 13 s (bands at 54 k-points) on 16 vCPUs (AMD EPYC).", "r²SCAN0 single point with band energies (18 atoms, 24 k-points, bands at 1 k-point): 56 s on 32 vCPUs (AMD EPYC).", "Together these used 65 vCPU-minutes."]}}